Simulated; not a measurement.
{"formula": "Na3(H2SO4)(HSO4)3", "space_group": "P1", "property": "relaxed structure and formation energy", "method": {"name": "r²SCAN", "program": "dft", "known_error": "On oxides and halides in our tests, it missed measured formation enthalpies by 0.07 eV per atom and volumes by 1% on average. Its competing phases and elements may have used any of our builds. Put on one zero, their energies agreed within 0.13 meV per atom in nine of ten, but about one magnetic run in fifty ended in another state."}, "notes": ["A learned potential took the relaxation's first steps, and DFT finished it. No distortion of lower symmetry was looked for, except any that an order of spins or orbitals brings, so the crystal may be unstable against one.", "The hull is built from a list of measured and predicted phases of these elements, in the same method. Most of those were relaxed by a learned potential and then loosely by DFT, which in a few left the potential's cell as it was.", "A label such as Na1 counts that element's sites, in the structure's order.", "The formation energy is relative to bcc Na, H₂ molecules, orthorhombic S₈ and O₂ molecules.", "Our list of phases has no other structure of this formula, so none was compared.", "The gap in r²SCAN is typically 20 to 30% too narrow, by our tests."], "values": {"formation_energy_eV_per_atom": -1.514, "energy_above_hull_meV_per_atom": 1, "cohesive_energy_eV_per_atom": 4.09, "band_gap_eV": 6.56, "gap_is_direct": true, "least_direct_gap_eV": 6.56, "density_g_per_cm3": 2.39, "volume_Å3_per_atom": 11.38, "magnetic_order": "none", "dimensions_of_bonding": 3, "is_polar": true, "nearest_neighbours_Å": {"H–O": 0.99, "S–O": 1.44, "Na–O": 2.35}, "neighbours": {"Na1, Na2 and Na3": "6 O at 2.35 to 2.54 Å [NaO₆ octahedron, angles 78 to 113°]", "H1, H2, H3 and H5": "1 O at 0.99 to 1.02 Å, facing 1 O at 1.54 to 1.70 Å (O–H···O 166 to 173°)", "H4": "1 O at 1.06 Å, facing 1 O at 1.43 Å (O–H···O 178°)", "S1, S2, S3 and S4": "4 O at 1.44 to 1.56 Å", "O1, O2, O5, O6, O9 and O14": "1 S at 1.44 to 1.46 Å and 2 Na at 2.36 to 2.48 Å", "O3, O4, O7 and O16": "1 S at 1.46 to 1.47 Å and 1 Na at 2.35 to 2.36 Å", "O8, O11, O12 and O15": "1 H at 0.99 to 1.02 Å and 1 S at 1.53 to 1.56 Å", "O10": "1 H at 1.06 Å, 1 S at 1.53 Å and 1 Na at 2.54 Å", "O13": "1 H at 1.43 Å (bonded to another atom), 1 S at 1.48 Å and 1 Na at 2.39 Å"}, "shortest_distances_of_other_pairs_Å": {"Na–Na": 3.33}, "lowest_mixture_of_other_formulas": [{"formula": "Na2(H2SO4)(HSO4)2", "space_group": "Pna2_1", "share_of_atoms": 0.75, "formation_energy_eV_per_atom": -1.481, "structure_is_from": "the Materials Project"}, {"formula": "NaHSO4", "space_group": "P2_1/c", "share_of_atoms": 0.25, "formation_energy_eV_per_atom": -1.617, "structure_is_from": "the Materials Project"}], "energy_above_that_mixture_meV_per_atom": 1}, "structure": {"cell": {"a": 5.684, "b": 6.983, "c": 8.679, "alpha": 104.84, "beta": 92.02, "gamma": 105.62}, "sites": [["Na", "1a", 0, 0, 0], ["Na", "1a", 0.1793, 0.3587, 0.4071], ["Na", "1a", 0.3818, 0.7388, 0.8354], ["H", "1a", 0.0524, 0.9807, 0.5415], ["H", "1a", 0.339, 0.7625, 0.2853], ["H", "1a", 0.6021, 0.4897, 0.0481], ["H", "1a", 0.6876, 0.3946, 0.4213], ["H", "1a", 0.7713, 0.2467, 0.7818], ["S", "1a", 0.3963, 0.2237, 0.753], ["S", "1a", 0.5343, 0.046, 0.2382], ["S", "1a", 0.8582, 0.6953, 0.5895], ["S", "1a", 0.9771, 0.5091, 0.0712], ["O", "1a", 0.056, 0.6069, 0.6104], ["O", "1a", 0.0569, 0.6737, 0.9939], ["O", "1a", 0.1428, 0.5353, 0.2127], ["O", "1a", 0.2336, 0.1979, 0.6093], ["O", "1a", 0.3118, 0.0564, 0.827], ["O", "1a", 0.3262, 0.1249, 0.2163], ["O", "1a", 0.4405, 0.429, 0.8651], ["O", "1a", 0.4637, 0.8953, 0.3445], ["O", "1a", 0.6056, 0.9369, 0.0895], ["O", "1a", 0.6387, 0.5263, 0.4854], ["O", "1a", 0.6457, 0.2114, 0.6876], ["O", "1a", 0.7299, 0.5242, 0.14], ["O", "1a", 0.7459, 0.2118, 0.3367], ["O", "1a", 0.7717, 0.7954, 0.7336], ["O", "1a", 0.9287, 0.8422, 0.4835], ["O", "1a", 0.9285, 0.3025, 0.9595]], "relaxed_in": "r²SCAN", "before_relaxation": {"source": "a guess, made by putting other elements into another crystal's structure, and relaxing or resizing it with learned potentials", "space_group": "P1", "cell": {"a": 5.73, "b": 7.004, "c": 8.747, "alpha": 105.2, "beta": 92.58, "gamma": 105.81}, "sites": [["Na", "1a", 0, 0, 0], ["Na", "1a", 0.1778, 0.3594, 0.4067], ["Na", "1a", 0.3775, 0.7405, 0.8343], ["H", "1a", 0.0441, 0.9789, 0.5447], ["H", "1a", 0.3403, 0.7645, 0.2812], ["H", "1a", 0.606, 0.493, 0.0427], ["H", "1a", 0.6835, 0.3923, 0.4221], ["H", "1a", 0.764, 0.243, 0.7841], ["S", "1a", 0.392, 0.2239, 0.7529], ["S", "1a", 0.5341, 0.0493, 0.2356], ["S", "1a", 0.8528, 0.6935, 0.5925], ["S", "1a", 0.9782, 0.5109, 0.0714], ["O", "1a", 0.0522, 0.6082, 0.6112], ["O", "1a", 0.061, 0.6745, 0.9951], ["O", "1a", 0.1413, 0.5391, 0.2145], ["O", "1a", 0.2297, 0.1958, 0.6087], ["O", "1a", 0.3067, 0.0587, 0.8272], ["O", "1a", 0.3263, 0.1267, 0.2152], ["O", "1a", 0.4382, 0.4309, 0.8638], ["O", "1a", 0.4678, 0.8975, 0.3389], ["O", "1a", 0.6049, 0.9437, 0.0867], ["O", "1a", 0.6334, 0.5225, 0.4887], ["O", "1a", 0.6391, 0.2093, 0.6898], ["O", "1a", 0.732, 0.5272, 0.1358], ["O", "1a", 0.7452, 0.2164, 0.3356], ["O", "1a", 0.7698, 0.7916, 0.7372], ["O", "1a", 0.9165, 0.8411, 0.4885], ["O", "1a", 0.9298, 0.3033, 0.9603]]}}, "notes_on_the_results": {"notes": ["Through their 6 O, Na1 and Na3 each share edges with 2 Na, and corners with 1 Na (Na–O–Na 102 to 107°) and 6 S. Through its 6 O, Na2 shares corners with 2 Na (Na–O–Na 102 to 107°) and 6 S. Through their 4 O, S1 and S4 each share corners with 4 Na. Through their 4 O, S2 and S3 each share corners with 5 Na.", "The relaxed crystal is itself among the listed phases, one built by analogy with a form of Na₃H₅Se₄O₁₆.", "No moments survive from a start with parallel spins.", "The band gap is direct, at Γ. The valence bands are as high at the zone-boundary point k = (0, 0.5, 0), to within 0.01 eV. Here k is in the reciprocal axes of the conventional cell."]}, "run_times": {"relaxation_and_ground_state": ["The learned potential PET-MAD, first guess at the structure, which DFT may not use (28 atoms): 27 s on 4 vCPUs (AMD EPYC).", "r²SCAN single point, 2 runs (28 atoms): 25 s (36 k-points, spin-polarised) and 45 s (140 k-points) on 16 vCPUs (Intel Xeon).", "r²SCAN relaxation (28 atoms, 36 k-points, 6 steps): 31 s on 16 vCPUs (Intel Xeon).", "r²SCAN single point with band energies, 2 runs (28 atoms, 36 k-points): 19 s (bands at 30 k-points) and 38 s (bands at 101 k-points) on 16 vCPUs (Intel Xeon).", "Together these used 44 vCPU-minutes."]}}